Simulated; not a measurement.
{"formula": "InGa2Sn2", "space_group": "I4/mmm", "property": "orbital make-up of the electronic states", "method": {"name": "r²SCAN, with Löwdin's projections of the states", "program": "our DFT code", "known_error": "In our tests on 61 crystals, our DFT code and VASP agreed within 0.05 eV on a centre and 1 point on a share nine times in ten, but another choice of orbitals often changes a share by 10 to 60% of itself, and typically moves a centre by 0.1 eV, or by 0.3 for an early metal's d and 0.7 for a metal's p."}, "notes": ["Our DFT code projects the states on free atoms' orbitals, made orthogonal by Löwdin's method, and our own script averages over energy, so counts and shares are approximate.", "A shell's centre is the mean energy of the middle 80% of its filled states, over all its element's atoms, and its marks are the means around their 10% and 90% points. Its count includes its share of the bonds, so a formally empty shell has one too.", "Energies are from the Fermi level, and states are counted down to −17 eV. A shell may have gaps between its marks, so its centre is a mean and needn't be a level. Weight in a distant band can pull a mark far out, and the centre too.", "Densities of states are of both spins, and are converged to about 5%, except beside narrow peaks and in dips. Those at the Fermi level are averaged over about 0.1 eV, so beside a steep edge they take in its tail.", "The rest of the states lies in shells that aren't named, such as most elements' outer s, or in no orbital, as between the atoms.", "These states are calculated without spin–orbit coupling, which would split In 5p and Sn 5p.", "The remaining notes are on the crystal's structure and ground state.", "r²SCAN puts grey tin, the reference for Sn, about 0.1 eV per atom too far below white tin, the metal (against the real difference in Mehl et al., arXiv:2010.07168). So a metal's formation energy can be about 0.1 eV too high for each Sn atom, as our fit to measured intermetallics also finds, with a wide scatter. That changes its energy above the hull only where elemental Sn is a competing phase."], "values": {"filled_shells": {"In 5s": {"electrons_per_atom": 1.7, "centre_eV": -4.04, "lower_mark_eV": -6.3, "upper_mark_eV": -1.3}, "In 5p": {"electrons_per_atom": 1.1, "centre_eV": -3.69, "lower_mark_eV": -9.6, "upper_mark_eV": -0.6}, "Ga 4s": {"electrons_per_atom": 1.2, "centre_eV": -6.43, "lower_mark_eV": -10.0, "upper_mark_eV": -2.5}, "Ga 4p": {"electrons_per_atom": 2.1, "centre_eV": -3.64, "lower_mark_eV": -8.5, "upper_mark_eV": -0.7}, "Sn 5s": {"electrons_per_atom": 1.4, "centre_eV": -6.87, "lower_mark_eV": -10.3, "upper_mark_eV": -2.2}, "Sn 5p": {"electrons_per_atom": 2.3, "centre_eV": -3.38, "lower_mark_eV": -8.2, "upper_mark_eV": -0.7}}, "states_at_the_fermi_level_per_eV_per_atom": 0.34, "mean_states_per_eV_per_atom_in_ranges_from_the_fermi_level": {"−1.5 to 0 eV": 0.43, "−0.3 to 0 eV": 0.34, "0 to 0.3 eV": 0.35, "0 to 1.5 eV": 0.42}, "shares_at_the_fermi_level_percent": {"Sn 5p": 35, "Ga 4p": 23, "In 5p": 16, "Sn 5s": 9, "Ga 4s": 8, "In 5s": 6, "the rest": 3}, "states_at_the_fermi_level_per_eV_per_atom_of_its_element": {"In 5s": 0.1, "In 5p": 0.28, "Ga 4s": 0.066, "Ga 4p": 0.19, "Sn 5s": 0.078, "Sn 5p": 0.29}}, "structure": {"cell": {"a": 4.854, "c": 10.775}, "sites": [["In", "2a", 0, 0, 0], ["Ga", "4e", 0, 0, 0.3865], ["Sn", "4d", 0, 0.5, 0.25]], "relaxed_in": "r²SCAN", "starting_structure": "a calculated one from the Alexandria database"}, "ground_state": {"method": "r²SCAN", "program": "our DFT code", "energy_above_hull_meV_per_atom": 126, "magnetic_order": "none"}, "notes_on_the_results": {"notes": ["Within 1.5 eV of the Fermi level the density of states, per eV and atom and averaged over about 0.1 eV, is highest (0.56) at −1.05 eV. Within 1.5 eV of the Fermi level it is lowest (0.32) at −0.35 eV."]}, "run_times": {"this_property": ["Our DFT code, r²SCAN single point with density of states (5 atoms, 8×8×8 k-mesh, 15×15×15 k-mesh for the density of states): 78 s on 4 vCPUs (Intel Xeon)."]}}